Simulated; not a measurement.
{"formula": "InGe2TaO8", "space_group": "I-4m2", "property": "band gap's change with temperature", "method": {"name": "the non-adiabatic theory of Allen, Heine and Cardona, with r²SCAN's electrons and harmonic phonons from displaced atoms in a supercell, and a learned potential's thermal expansion", "program": "VASP 6.6.1, with our DFT code for the Born charges, the electronic permittivity and the expansion's effect on the gap; UPET 0.3.1 for the learned potentials; phonopy 4.13.0 to test the phonons; and our own scripts for the force constants, the longest polar waves, Fröhlich's estimate and the expansion", "known_error": "In our tests on tetrahedral group IV, III–V and II–VI semiconductors, 12 slopes near 300 K were typically 12% off measurement, mostly too gentle, and 15 zero-point shifts 40% off (most against the values in Miglio et al., arXiv:2011.12765), mostly too large in size, but other crystals may err far more: in LiH the method missed nearly all of the gap's measured fall from 0 to 300 K."}, "notes": ["Each shift, and each change of the cell, is from the static crystal, whose atoms are at rest. A band edge's shift is positive upward in energy. The edges' wave vectors are the ground state's, and a real or warm crystal may order its valleys otherwise. Excitons, spin–orbit coupling and the phonons' anharmonicity are left out.", "The thermal expansion is by the quasi-harmonic approximation to first order, in the learned potential PET-OMAD, on a structure that the potential relaxed and DFT didn't. Its strains are put on the cell that is given, and DFT gives their effect on the gap.", "Such potentials' expansions are typically 10 to 20% off measurement, and sometimes far more, and they often err on which axis expands more.", "The phonons were calculated in one supercell, of 48 atoms and with one wave vector for its electrons, and interpolated to a mesh of 14×14×14, with a correction for longer polar waves.", "A broadening of the levels by 20 meV leaves the polar phonons' part of the slope unsure by about 20%, and usually too steep.", "The interpolation has the atoms' dipoles but not their quadrupoles, which overstates the piezoelectric coupling to sound, and can steepen the gap's fall by a few hundredths of a meV/K.", "With Ta, spin–orbit coupling can change an edge and its shift.", "Fröhlich's binding, αħω, is what the field of the polar phonons alone would give a carrier at its band edge, and is only for comparison. Its mass is the square of the mean of √m over directions and over the edge's bands, a polar phonon's energy from the edge.", "A band edge's k is in the reciprocal vectors of the cell that is given.", "The gap at 300 K is the ground state's gap without spin–orbit coupling plus the shift, so it has that gap's error.", "The remaining notes are on the crystal's structure and ground state.", "In a wide-gap oxide of Ti, V, Nb, Ta, Mo or W, the gap in r²SCAN is typically 0 to 15% below the measured edge of absorption, by our tests."], "caution": "Some of these results are doubtful; see the notes after them.", "values": {"slope_at_300_K_meV_per_K": -0.89, "zero_point_shift_meV": -554, "shift_at_300_K_meV": -698, "change_from_0_to_300_K_meV": -144, "band_gap_at_300_K_in_r²SCAN_eV": 3.49, "by_vibrations_at_a_fixed_lattice": {"slope_at_300_K_meV_per_K": -0.79, "zero_point_shift_meV": -495, "shift_at_300_K_meV": -626}, "by_thermal_expansion": {"slope_at_300_K_meV_per_K": -0.09, "zero_point_shift_meV": -60, "shift_at_300_K_meV": -73}, "valence_edge_at_a_fixed_lattice": {"at": "a point near k = (0, 0, 0.21)", "slope_at_300_K_meV_per_K": 0.46, "zero_point_shift_meV": 315, "shift_at_300_K_meV": 392}, "conduction_edge_at_a_fixed_lattice": {"at": "Γ", "slope_at_300_K_meV_per_K": -0.33, "zero_point_shift_meV": -180, "shift_at_300_K_meV": -233}, "frohlich_coupling": {"hole": 4.6, "electron": 1.4}, "frohlich_binding_meV": {"hole": 316, "electron": 99}, "frohlich_mass_m_e": {"hole": 3.8, "electron": 0.36}, "mean_electronic_permittivity": 4.3, "mean_static_permittivity": 14.3, "mean_polar_phonon_meV": 69, "mean_phonon_meV": 50, "rms_displacement_along_one_axis_pm": {"O": {"0 K": 5.5, "300 K": 7.9}, "Ge": {"0 K": 3.3, "300 K": 5.6}, "In": {"0 K": 3.1, "300 K": 6.0}, "Ta": {"0 K": 2.5, "300 K": 5.0}}, "volume_change_in_a_learned_potential_percent": {"0 K": 0.59, "300 K": 0.72}, "axes_change_at_300_K_in_a_learned_potential_percent": {"a": 0.24, "c": 0.25}}, "structure": {"cell": {"a": 6.61, "c": 6.259}, "sites": [["In", "2a", 0, 0, 0], ["Ge", "2b", 0, 0, 0.5], ["Ge", "2c", 0, 0.5, 0.25], ["Ta", "2d", 0, 0.5, 0.75], ["O", "8i", 0.199, 0, 0.317], ["O", "8i", 0.3191, 0, 0.9537]], "relaxed_in": "r²SCAN", "starting_structure": "a calculated one from the Alexandria database"}, "ground_state": {"method": "r²SCAN", "program": "our DFT code", "energy_above_hull_meV_per_atom": 92, "band_gap_eV": 4.19, "band_gap_with_spin_orbit_eV": 4.19, "magnetic_order": "none"}, "notes_on_the_results": {"notes": ["A second learned potential, PET-MAD, gives its own expansion, likewise of a structure that it relaxed, which moves the gap by −54 meV at 0 K and −66 meV at 300 K, with a slope of −0.081 meV/K.", "Halving that mesh moves the shifts at 0 and 300 K by 18 and 12 meV, and the slope by 0.04 meV/K.", "Another valley lies close to the valence edge, and may shift differently.", "The valence edge's shift was taken 0.08 Å⁻¹ from it, at the nearest point that the sums' meshes hold, which makes it less sure.", "In VASP's runs for the vibrations, the gap between the wave vectors of the ground state's edges is 4.14 eV before any shift."]}, "run_times": {"this_property": ["Our DFT code, r²SCAN single point, 8 runs (12 atoms): from 7 s (4×4×4 k-mesh) to 12 s (256 k-points) on 4 vCPUs, summing to 78 s.", "Our DFT code, r²SCAN DFPT permittivity and Born charges with their ground state (12 atoms, 4×4×4 k-mesh, further k-points of its own for the field's response): 18 s on 4 vCPUs (AMD EPYC).", "The learned potential PET-OMAD, relaxation, and quasi-harmonic phonons in supercells (12-atom unit cell): 72 s on 4 vCPUs (Intel Xeon).", "Our DFT code, r²SCAN single point with band energies, 11 runs (12 atoms, 4×4×4 k-mesh): from 5 s (bands at 1 k-point) to 17 s (bands at 40 k-points) on 4 vCPUs, summing to 1.8 min.", "The learned potential PET-MAD, relaxation, and quasi-harmonic phonons in supercells (12-atom unit cell): 80 s on 4 vCPUs (Intel Xeon)."]}}